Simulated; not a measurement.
{"formula": "CoSe", "space_group": "Pmmn", "property": "orbital make-up of the electronic states", "method": {"name": "r²SCAN+rVV10, with Löwdin's projections of the states", "program": "our DFT code", "known_error": "In our tests on 61 crystals, our DFT code and VASP agreed within 0.05 eV on a centre and 1 point on a share nine times in ten, but another choice of orbitals often changes a share by 10 to 60% of itself, and typically moves a centre by 0.1 eV, or by 0.3 for an early metal's d and 0.7 for a metal's p."}, "notes": ["Our DFT code projects the states on free atoms' orbitals, made orthogonal by Löwdin's method, and our own script averages over energy, so counts and shares are approximate.", "A shell's centre is the mean energy of the middle 80% of its filled states, over all its element's atoms, and its marks are the means around their 10% and 90% points. Its count includes its share of the bonds, so a formally empty shell has one too.", "Energies are from the Fermi level, and states are counted down to −12 eV, or −17 for Se 4p. A shell may have gaps between its marks, so its centre is a mean and needn't be a level. Weight in a distant band can pull a mark far out, and the centre too.", "Densities of states are of both spins, and are converged to about 5%, except beside narrow peaks and in dips. Those at the Fermi level are averaged over about 0.1 eV, so beside a steep edge they take in its tail.", "The rest of the states lies in shells that aren't named, such as most elements' outer s, or in no orbital, as between the atoms. Most metals' empty p shells aren't projected on, so their neighbours' counts and shares take in part of that weight.", "These states are calculated without spin–orbit coupling, which would split Se 4p.", "The remaining notes are on the crystal's structure and ground state.", "Without a U, r²SCAN+rVV10 can turn an insulating sulfide or selenide with moments into a metal, as r²SCAN did GaV₄S₈ in our tests, though most such metals had no gap in HSE06 either.", "r²SCAN+rVV10 can give a metal moments that are too large, or that the real one lacks, and can choose the wrong order.", "r²SCAN puts the magnetic metals Cr, Fe and Co too low in energy beside many of their compounds, so this crystal's energy above the hull may be too high."], "caution": "The crystal's structure or ground state is in some doubt; see the notes after the results.", "structure": {"origin_choice": 2, "cell": {"a": 3.663, "b": 3.839, "c": 5.425}, "sites": [["Co", "2a", 0.25, 0.25, 0.0166], ["Se", "2b", 0.25, 0.75, 0.2646]], "relaxed_in": "r²SCAN+rVV10", "starting_structure": "a calculated one from the Alexandria database"}, "values": {"filled_shells": {"Co 3d": {"electrons_per_atom": 7.7, "centre_eV": -2.74, "lower_mark_eV": -4.9, "upper_mark_eV": -0.8}, "Se 4p": {"electrons_per_atom": 4.6, "centre_eV": -4.14, "lower_mark_eV": -6.0, "upper_mark_eV": -1.3}}, "states_at_the_fermi_level_per_eV_per_atom": 0.43, "mean_states_per_eV_per_atom_in_ranges_from_the_fermi_level": {"−1.5 to 0 eV": 0.79, "−0.3 to 0 eV": 0.46, "0 to 0.3 eV": 0.59, "0 to 1.5 eV": 0.89}, "shares_at_the_fermi_level_percent": {"Co 3d": 67, "Se 4p": 28, "the rest": 5}, "states_at_the_fermi_level_per_eV_per_atom_of_its_element": {"Co 3d": 0.58, "Se 4p": 0.24}}, "ground_state": {"method": "r²SCAN+rVV10", "program": "our DFT code", "energy_above_hull_meV_per_atom": 101, "magnetic_order": "antiferromagnetic"}, "notes_on_the_results": {"notes": ["Within 1.5 eV of the Fermi level the density of states, per eV and atom and averaged over about 0.1 eV, is highest (1.94) at the lower end of that range. Within 1.5 eV of the Fermi level it is lowest (0.32) at −0.75 eV.", "The remaining notes are on the crystal's structure and ground state.", "The crystal's relaxation began in space group P2_1/m with 4 atoms in the primitive cell, and ended within 0.03 Å of the higher symmetry of space group Pmmn.", "Another structure of this formula, one built by analogy with a form of MnSe, in space group F-43m, lies 69 meV per atom below the crystal.", "Another structure of this formula, one from the Materials Project in space group P6_3/mmc, lies 35 meV per atom below the crystal.", "In its magnetic order, a distortion strains the crystal by up to 1.0%, which is averaged out in the structure that is given."]}, "run_times": {"this_property": ["Our DFT code, r²SCAN+rVV10 single point with density of states (8 atoms, 448 k-points, 2,352-point k-mesh for the density of states, spin-polarised): 3.2 min on 16 vCPUs (AMD EPYC)."]}}